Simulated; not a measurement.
{"formula": "Sr2InSnSe5", "space_group": "Cmc2_1", "property": "Bader charges", "method": {"name": "r²SCAN+rVV10, with Bader's analysis of the density", "program": "our DFT code", "known_error": "In our tests on over 100 crystals, our DFT code's and VASP's mean charges of an element differed by 0.01 e in the median, and by about 0.3 e at most, in perchlorates, where our DFT code's match a calculation with all the electrons."}, "notes": ["Sites are numbered by element in the order of the structure's list, and are given only where an element's atoms differ by 0.05 e or more.", "A Bader charge is not an oxidation state: in a salt it's usually smaller, and in an alloy it also counts how the atoms share the space.", "Our own script averages the atoms' charges, and gives any maximum of the density on a bond between two like atoms of a non-metal or metalloid to those atoms.", "Electrons between the atoms, as in an electride, count as an atom's unless the density has a maximum there.", "The values leave out spin–orbit coupling."], "values": {"mean_charges_e": {"Sr": 1.53, "In": 1.1, "Sn": 1.07, "Se": -1.05}, "charges_of_unlike_sites_e": {"Se1": -0.89, "Se2": -1.03, "Se3": -0.96, "Se4": -1.2, "Se5": -1.15}, "mean_basin_volumes_Å3": {"Sr": 19.6, "In": 19.5, "Sn": 20.8, "Se": 33.6}}, "structure": {"cell": {"a": 4.165, "b": 18.614, "c": 12.763}, "sites": [["Sr", "4a", 0, 0.1097, 0], ["Sr", "4a", 0, 0.127, 0.3695], ["In", "4a", 0, 0.4392, 0.2322], ["Sn", "4a", 0, 0.2218, 0.6542], ["Se", "4a", 0, 0.0478, 0.6141], ["Se", "4a", 0, 0.2782, 0.0052], ["Se", "4a", 0, 0.3066, 0.3115], ["Se", "4a", 0, 0.3629, 0.6805], ["Se", "4a", 0, 0.4975, 0.9077]], "relaxed_in": "r²SCAN+rVV10", "starting_structure": "a calculated one from the Alexandria database"}, "ground_state": {"method": "r²SCAN+rVV10", "program": "our DFT code", "energy_above_hull_meV_per_atom": 39, "magnetic_order": "none"}, "run_times": {"this_property": ["Our DFT code, r²SCAN+rVV10 single point with Bader charges (18 atoms, 180 k-points): 61 s on 16 vCPUs (AMD EPYC)."]}}